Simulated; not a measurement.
{"formula": "Sr3Mg2Sn9", "space_group": "Immm", "property": "optical response and colour of a metal", "method": {"name": "r²SCAN", "program": "dft", "known_error": "In our tests on 21 metals, its reflectance near 633 nm missed the measured one by 4 percentage points in the median, but by 19 to 28 in copper, TiN and AuAl₂, and in an earlier test by 38 in VN."}, "notes": ["The spectrum is that of independent particles, without local fields or spin–orbit coupling. The free electrons' damping isn't calculated, but taken as 0.1 eV. The transitions between bands are smeared by 0.1 eV, and their lifetimes, which would smooth peaks and dips, are left out.", "A reflectance is a flat surface's at normal incidence, and the colour is that of its mirror reflection in daylight. They and ε are means over polarisations. The film is free-standing and has that mean ε, and the sunlight is AM1.5G. The sphere is far smaller than the wavelength, and a value for a range is a mean over photon energy.", "The lowest plasmon is taken as the first energy at which ε₁ rises through zero with an ε₂ under 2, or under 5 if that zero is sharp. The strongest peak of energy loss can lie far higher. Over 8 eV ε₁ often grazes zero, so the plasmon can be many eV wide, and another zero could have counted. Its energy hasn't been tested against measurement.", "The remaining notes are on the crystal's structure and ground state.", "r²SCAN puts grey tin, the reference for Sn, about 0.1 eV per atom too far below white tin, the metal (against the real difference in Mehl et al., arXiv:2010.07168). So a metal's formation energy can be about 0.1 eV too high for each Sn atom, as our fit to measured intermetallics also finds, with a wide scatter. That changes its energy above the hull only where elemental Sn is a competing phase."], "structure": {"cell": {"a": 4.53, "b": 12.254, "c": 14.774}, "sites": [["Sr", "2a", 0, 0, 0], ["Sr", "4i", 0, 0, 0.3074], ["Mg", "4h", 0, 0.1989, 0.5], ["Sn", "2d", 0.5, 0, 0.5], ["Sn", "8l", 0, 0.2937, 0.14], ["Sn", "8l", 0, 0.369, 0.3469]], "relaxed_in": "r²SCAN", "starting_structure": "a calculated one from the Alexandria database"}, "values": {"unscreened_plasma_energy_of_free_electrons_eV": 3.91, "least_unscreened_plasma_energy_over_polarisations_eV": 3.46, "polarisation_of_plasmon_and_onset": "along c", "lowest_plasmon_eV": 12.37, "interband_onset_eV": null, "reflectance_percent": {"450 nm": 65, "550 nm": 65, "633 nm": 64, "650 nm": 64}, "permittivity_at_633_nm": {"ε1": -5.4, "ε2": 22}, "interband_ε2": {"0.5 eV": 85, "0.75 eV": 53, "1 eV": 41, "1.25 eV": 39, "1.5 eV": 28, "2 eV": 21, "3 eV": 15, "5 eV": 4.3}, "plasmonic_quality_−ε1/ε2_at_633_nm": 0.25, "colour_CIELAB": {"L*": 84, "a*": 0, "b*": 0, "C*": 1}, "sunlight_absorbed_by_an_opaque_piece_percent": 34, "daylight_through_a_10_nm_film_percent": 19, "width_of_hyperbolic_range_eV": 0.0, "absorption_of_a_small_sphere_in_water_um2_per_um3": {"400 to 700 nm": 12, "700 to 1350 nm": 4.1}, "mean_interband_ε2_from_800_to_2500_nm": 45}, "ground_state": {"method": "r²SCAN", "program": "dft", "energy_above_hull_meV_per_atom": 117, "magnetic_order": "none"}, "notes_on_the_results": {"notes": ["The free electrons' plasma energy is 3.91 eV (3.5 along a, 3.7 along b and 4.5 along c). The plasmon is given for light polarised along c, where the crystal conducts best. With the transitions between bands, the lowest plasmon lies at 12.37 eV, where that polarisation's ε₁ rises through zero and ε₂, with the free electrons' part, is 0.26.", "For light polarised along c, the ε₂ of the transitions between bands is already over 1 at 0.3 eV, the lowest energy that is looked at, so no onset is given. A clear window, in which it stays under 1 just above the plasmon, is looked for only where the plasmon lies under 5 eV.", "At 633 nm, by axis, ε is 16 + 20i along a, −15 + 26i along b and −17 + 19i along c. Depending on the polarisation, it reflects 49% along a, 70% along b and 74% along c, a contrast of 25 points.", "The absorption of a small sphere of it in water has no strong, clear peak between 0.5 and 5 eV, but rises to 103 μm² per μm³ by 5 eV. The sphere's plasmon needs ε₁ near −3.5 and a small ε₂.", "From 1.06 eV to 2.63 eV, ε₁ is negative for one polarisation and positive for another. But to count as hyperbolic it has to be larger in size than ε₂ in both, and no such range is 0.05 eV wide. Within that stretch it comes nearest at 1.88 eV, where ε is 15 + 17i along a, −15 + 27i along b and −18 + 21i along c."]}, "run_times": {"this_property": ["r²SCAN single point with independent-particle optics (14 atoms, 160 k-points, 80-point k-mesh for the optics, 216 bands, k·p interpolation between the k-points): 3.2 min on 4 vCPUs (AMD EPYC)."]}}